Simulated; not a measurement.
{"formula": "Li5AlO4", "space_group": "Pbca", "property": "point defect", "of": {"defect": "Mg on Al's site"}, "method": {"name": "r²SCAN supercell at one k-point, searched from several starting structures in PBEsol, corrected for its size, and set against HSE06's band edges", "program": "VASP 6.6.1, with our DFT code for the band edges and the permittivity, and pydefect 0.10.1 for the correction", "known_error": "Twenty-four acceptors' levels were 0.26 eV from measured ones on average, and mostly too deep, and localised holes were up to 0.8 eV too deep; formation energies were 0.5 eV off for Schottky and Frenkel pairs, nearly all in halides, and a like calculation of neutral oxygen vacancies was 0.8 eV off."}, "notes": ["Charges from +3 to −1 were calculated, in a supercell of 80 atoms whose images lie 8.9 Å apart. There, at one mean-value k-point, away from Γ, VASP relaxed 18 defect structures with PBEsol, and then, with r²SCAN, the best at each charge that the defect held. A relaxation stops, often at its first step in the second functional, once it is predicted to gain under 4 meV more in the first or 8 meV in the second, and that gain is counted. One that runs out of steps may have up to 50 meV left. The size correction (after Kumagai and Oba) uses a static permittivity of 6.5 to 7.0 by axis.", "The remaining notes are on the crystal's structure and ground state.", "The gap in r²SCAN is typically 20 to 30% too narrow, by our tests."], "caution": "Some of these results are doubtful; see the notes after them.", "structure": {"cell": {"a": 8.909, "b": 9.066, "c": 9.032}, "sites": [["Li", "8c", 0.0992, 0.1445, 0.1269], ["Li", "8c", 0.1026, 0.6589, 0.8816], ["Li", "8c", 0.1315, 0.621, 0.1466], ["Li", "8c", 0.1384, 0.1018, 0.3856], ["Li", "8c", 0.1669, 0.6196, 0.6058], ["Al", "8c", 0.1162, 0.123, 0.8559], ["O", "8c", 0.0005, 0.2425, 0.9632], ["O", "8c", 0.0061, 0.5104, 0.7474], ["O", "8c", 0.2321, 0.243, 0.7519], ["O", "8c", 0.2387, 0.038, 0.9855]], "relaxed_in": "r²SCAN", "starting_structure": "a calculated one from the Materials Project"}, "values": {"host_band_gap_eV": 6.63, "stable_charges": [0, -1], "further_charges_may_be_stable": true, "transition_levels": [{"charges": "0/-1", "above_valence_band_eV": 2.17, "below_conduction_band_eV": 4.46, "kind": "hole localised at the defect"}], "formation_energy_with_fermi_level_at_valence_band_top_eV": {"+1": 1.73, "0": 1.41, "-1": 3.58}, "formation_energy_with_fermi_level_in_mid_gap_eV": 0.27, "growth_for_these_energies": {"favours_the_defect": "most", "chemical_potentials_from_elements_at_0_K_eV": {"Mg": -4.85, "Al": -7.45}, "in_equilibrium_with": ["O₂ gas at 1000 K and 1 bar", "solid Li₂O from the Materials Project", "solid MgO from the Materials Project"]}, "unpaired_electrons": {"0": 1, "-1": 0}, "capture_of_a_carrier": {"charge_before": 0, "captures": "electron", "zero_phonon_line_eV": 4.45, "relaxation_energy_eV": 1.19, "mean_phonon_energy_meV": 74, "huang_rhys_factor": 16.1, "classical_barrier_to_nonradiative_capture_eV": 2.23, "emission_peak_if_radiative_eV": 3.26, "emission_width_at_300_K_eV": 0.74}}, "ground_state": {"method": "r²SCAN", "program": "our DFT code", "energy_above_hull_meV_per_atom": 0, "magnetic_order": "none"}, "notes_on_the_results": {"notes": ["Aligned by the mean electrostatic potential, HSE06's valence-band top lies 0.83 eV below r²SCAN's, and its conduction-band bottom 0.18 eV above r²SCAN's, whose gap is 5.62 eV with the supercell's settings. Unless it is said below, a deep level stays put while those edges move, so its depth changes by that edge's shift.", "At the level (0/−1) the hole is localised on a single O (one with 5 Li and 1 Mg neighbours). Its energy is taken from the orbital that it empties, in the distorted cell with that orbital filled, since r²SCAN would spread it out, and moves with the valence-band top from r²SCAN to HSE06. It isn't known whether the defect can turn positive, since no starting structure put a second hole into the first one's distortion.", "At a charge of −1, it has 4 O at 1.90 to 1.94 Å, where Al had 4 O at 1.77 Å. At a charge of 0 the defect has the localised hole. 78% of its orbital is on one O, with 8% on another O nearby. The first O's 5 bonds to Li, of 1.83 to 1.97 Å, lengthen by between 0.08 and 0.25 Å, and its bond to Mg, of 1.94 Å, lengthens by 0.08 Å.", "At a charge of +1 it or the atoms near it can rearrange, but the best such structure that was found misses being stable by 0.33 eV where it comes nearest: it has 4 O at 1.86 to 1.93 Å, where Al had 4 O at 1.77 Å, and lies 0.3 Å off the site, and one O atom has moved 1.1 Å off its site, and two O have formed a bond of 1.54 Å.", "At a charge of 0 the defect can capture an electron from the conduction-band bottom, which frees 4.45 eV. The atoms then move, by 1.3 amu^½ Å in mass-weighted distance, and give 1.19 eV to phonons, so the emission peaks at 3.26 eV. Of that relaxation, 0.45 eV is the correction for the cell's size, mostly for the ions' polarisation beyond it. The motion and its forces are only those within the cell. By the forces that set off that motion, the phonons' mean energy is 74 meV, and so the Huang–Rhys factor is 16. That makes the band 0.70 eV wide at half its height in the cold, and 0.74 eV at 300 K. The two states' parabolas cross 2.2 eV up, which is the classical barrier to capture without light. Any error in HSE06's gap passes into these energies. Stiff modes rule the phonons' mean energy, so the Huang–Rhys factor is a lower bound. In our tests in GaN, this method's emission peaks were 0.15 to 0.9 eV too low.", "These further numbers aren't settled. A state at a charge of +2 isn't counted, since this method can't put a further, loosely held hole on the same footing as the trapped first one. If it is counted, then by r²SCAN's own states, at +3, +2, +1, 0 and −1, without the trapped one, (+2/+1) lies 0.27 eV above the valence-band top.", "By this method a hole also traps itself in the perfect crystal, by 0.85 eV, so no more than the rest of its depth binds it to the defect.", "O₂ is taken as no richer than at 1000 K and 1 bar, and all else is at 0 K. With the Fermi level less than 3.05 eV below the conduction-band bottom its energy is below zero, so it would form until it had pushed the Fermi level back.", "Only the nearest neighbours are listed, so longer bonds may be left out. HSE06 often makes so wide a gap too narrow, by a few tenths of an eV or, in the widest, by over 2 eV, so levels may lie further from one edge or both than is given, and one just inside the true gap may be missed. The edges' error also passes into the formation energies of charged states, and of those with a shallow or localised carrier."]}, "run_times": {"this_property": ["Our DFT code, r²SCAN single point (80 atoms, 3×3×3 k-mesh): 9 s on 16 vCPUs (AMD EPYC).", "Our DFT code, HSE06 single point (80 atoms, 8 k-points): 1.8 min on 32 vCPUs (AMD EPYC).", "Our DFT code, r²SCAN single point with band energies (80 atoms, 36 k-points, bands at 4 k-points): 13 s on 16 vCPUs (AMD EPYC).", "Our DFT code, r²SCAN DFPT Γ-point phonons, permittivity and Born charges with their ground state (80 atoms, 3×3×3 k-mesh, further k-points of its own for the field's response): 3.8 min on 16 vCPUs (AMD EPYC).", "pydefect, finite-size charge corrections, 28 runs: 2 to 5 s each on 4 vCPUs (Intel Xeon), summing to 65 s.", "Its runs, timed or not, include those on the perfect crystal, and any on an element, but not those behind its hull of competing phases."]}}